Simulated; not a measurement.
{"material": "amorphous SiO₂/largely crystalline HfO₂ with an oxide layer of 75% Be and 25% Ta", "family": "dipole layers between amorphous silica and largely crystalline hafnia", "design": {"dopant": "Be", "codopant": "Ta", "share": 25}, "added_cations_1e14_per_cm2": {"Be": 5.44, "Ta": 1.81}, "method": "Learned potentials made this structure. NEP89 quenched the two films, and PET-MAD relaxed them, and then, with every mass set to 25 u, melted the middle of the stack at 5000 K, held it at 3200 K for 4.5 ps, cooled it to 1400 K in 9 ps and then to 100 K, and relaxed it. r²SCAN at 500 eV (PAW, Γ point, dipole correction) then relaxed it for up to 12 steps, towards 0.12 eV/Å. Atoms tagged 0 stayed where the potentials put them, and those tagged 2 moved as one body. The undoped stacks' and crystalline oxides' values were calculated beforehand in the DFT code, with the same PAW files. A threshold shift is the vacuum step of a blank, which is the same stack with a layer of HfO₂, less this stack's.", "check_against_measurements": "This method missed its check: for six elements, differences between mean shifts were 0.32 V off, where 0.25 was allowed and predicting no change gives 0.44. That supports a large change's direction, and not its size. The other quantities are unchecked. No measured shift was compared for Be.", "limits": "There is no silicon channel, gate metal or fixed charge, and the layer was put at the interface by hand. The potentials have no explicit long-range electrostatics. PET-MAD's energies favour large dipoles more than r²SCAN's do, so it probably exaggerates differences between layers. The slab's free faces can set its gap. The melt's height is fixed by an assumed volume for each oxide, which the added thickness mostly repeats.", "note": "This is one small glass. Its step scatters from glass to glass by 0.6 to 1.2 V, depending on the layer, so only the mean of many is a prediction. A state's shares are as the DFT code divides it among the atoms, and another division would give other shares.", "zero_of_the_shifts": "The blank only adds HfO₂ to HfO₂, which should shift nothing, yet its vacuum step lies 0.26 ± 0.05 V from that of the stack with no layer, for an unknown cause. So the zero of these shifts is unsure by about that much, and those from the blank were mostly more negative than the measured ones.", "threshold_shift_of_all_cells_V": {"mean": 0.172, "standard_error": 0.075, "cells": 128, "mean_from_the_stack_with_no_layer": 0.437}, "r2SCAN": {"vacuum_step_hafnia_less_silica_eV": -2.229, "slab_gap_eV": 3.279, "highest_filled_state_shares": {"O": 0.93, "Si": 0.04, "Hf": 0.0, "Ta": 0.0, "Be": 0.02}, "lowest_empty_state_shares": {"O": 0.38, "Si": 0.0, "Hf": 0.61, "Ta": 0.0, "Be": 0.01}, "threshold_shift_V": 1.682, "largest_force_left_eV_per_angstrom": 0.1, "dopants": {"Be": {"effective_coordination_number": 2.93, "oxygen_bond_angstrom": 1.553, "share_of_its_oxygens_on_Si": 0.5, "share_of_its_oxygens_on_Hf": 0.56}, "Ta": {"effective_coordination_number": 4.23, "oxygen_bond_angstrom": 1.876, "share_of_its_oxygens_on_Si": 0.33, "share_of_its_oxygens_on_Hf": 0.44}}, "Si_O_Si_bridges": 41, "oxygens_on_one_Si": 14, "O_O_bonds": 0}, "structure_from_the_learned_potentials": {"cell_angstrom": [10.5, 10.5, 28.0], "elements": "O O Si Si O O O O O Si O O O Si Si Si O O Si O Si O O Si O Si O Si O O O O O O O Si Si O Si O Si Si Si O O O Si Si O Si O O O O Si O O Si O O O O O O Si O O O O O Si O Hf O O O O Hf Hf Hf O O O O O Hf O Hf O Hf O O O O Hf Hf O O Hf O O O Hf Hf Hf O O O O Hf O O Hf O O Hf Hf O O O O O O O O Hf O Hf O O O O Hf O O O Hf Hf O Hf O O Hf O Ta Be Be Be O O O O O O O O O Ta O Be O Be Be", "tags": "0101110001010011111010110011101101100000001000010100000110111011010100112212122211112121211122221212111212221122211211221221111211121221222112121111111111111111111", "positions_angstrom": [[4.548, 9.423, 6.193], [9.715, 3.318, 9.355], [1.286, 8.733, 8.802], [0.694, 2.678, 9.559], [4.146, 3.312, 13.217], [3.383, 0.661, 10.261], [8.358, 1.677, 8.364], [8.595, 7.397, 7.657], [8.01, 4.345, 7.469], [3.878, 6.472, 10.19], [7.079, 8.586, 5.704], [1.013, 1.757, 10.839], [4.397, 6.359, 8.58], [4.321, 5.8, 7.084], [5.282, 8.567, 11.853], [8.268, 10.399, 16.897], [8.809, 8.181, 10.246], [0.689, 3.272, 14.021], [10.239, 4.045, 12.93], [0.946, 1.65, 8.346], [9.389, 7.155, 9.143], [2.76, 8.645, 8.115], [5.92, 1.241, 9.586], [4.885, 3.927, 11.895], [8.089, 6.135, 5.478], [7.242, 4.876, 6.124], [6.74, 7.838, 11.745], [4.375, 1.759, 9.671], [2.103, 0.065, 12.462], [6.336, 0.711, 5.222], [4.364, 7.968, 10.619], [2.249, 6.288, 10.389], [6.229, 2.314, 7.261], [4.507, 7.914, 13.151], [4.492, 5.46, 11.384], [0.662, 1.818, 6.735], [0.393, 9.435, 6.128], [3.767, 2.085, 8.195], [6.037, 2.273, 5.663], [2.039, 2.406, 6.159], [8.977, 3.139, 7.932], [6.831, 1.205, 8.262], [1.942, 0.381, 10.945], [0.237, 0.528, 5.829], [6.647, 10.227, 7.641], [4.456, 2.57, 5.522], [3.451, 2.866, 6.778], [8.193, 8.585, 11.73], [1.895, 8.942, 5.686], [0.881, 5.343, 10.281], [9.952, 2.892, 6.65], [6.951, 3.549, 5.152], [3.434, 4.455, 7.06], [9.718, 8.455, 5.534], [8.378, 7.651, 6.07], [4.465, 3.067, 10.597], [1.529, 4.079, 9.442], [3.227, 8.516, 6.541], [8.069, 10.149, 12.007], [0.606, 4.645, 11.74], [5.468, 10.118, 12.139], [3.613, 6.975, 6.213], [6.475, 3.941, 12.296], [8.939, 3.182, 12.576], [6.135, 9.835, 6.143], [9.756, 5.73, 9.916], [0.512, 7.299, 8.979], [9.071, 7.939, 12.99], [0.296, 9.447, 7.741], [5.799, 5.492, 6.518], [7.471, 3.104, 13.297], [1.307, 9.603, 10.144], [1.425, 0.122, 21.318], [5.259, 8.876, 20.839], [0.802, 9.03, 14.177], [0.056, 0.126, 22.791], [1.168, 7.14, 19.131], [9.262, 1.872, 22.419], [1.424, 7.122, 21.317], [9.262, 8.871, 22.421], [7.673, 3.917, 14.799], [5.164, 5.234, 14.585], [9.286, 6.919, 18.133], [1.773, 0.831, 14.927], [5.305, 7.125, 22.797], [4.627, 3.298, 15.173], [8.116, 0.122, 22.847], [5.378, 5.346, 18.612], [2.536, 1.872, 21.035], [10.439, 5.309, 18.554], [6.075, 0.145, 19.2], [3.562, 7.323, 15.77], [0.057, 7.125, 22.792], [8.116, 3.623, 22.846], [4.009, 8.871, 22.422], [6.673, 7.122, 21.323], [9.773, 4.531, 16.597], [0.009, 5.378, 20.834], [2.461, 7.494, 17.389], [7.784, 1.873, 21.035], [1.192, 3.588, 19.203], [9.194, 3.618, 18.794], [7.937, 3.543, 17.143], [1.424, 3.622, 21.318], [5.313, 8.78, 18.761], [8.116, 7.122, 22.848], [5.305, 0.124, 22.796], [7.785, 5.373, 21.034], [4.351, 1.12, 15.611], [5.34, 2.035, 18.786], [7.787, 8.872, 21.035], [5.305, 3.624, 22.798], [4.008, 5.372, 22.424], [9.812, 5.294, 13.938], [6.619, 3.578, 19.09], [4.009, 1.871, 22.424], [2.642, 0.367, 16.697], [4.435, 4.415, 16.967], [0.01, 8.877, 20.835], [5.258, 5.377, 20.84], [6.461, 7.192, 19.17], [0.056, 3.624, 22.79], [2.864, 3.623, 22.846], [1.273, 1.905, 17.281], [1.721, 5.336, 17.324], [10.402, 1.901, 18.688], [4.065, 3.738, 19.265], [6.674, 0.121, 21.324], [8.822, 1.466, 17.226], [3.757, 9.312, 17.598], [7.114, 5.371, 17.35], [2.864, 0.122, 22.846], [0.945, 5.047, 15.322], [0.009, 1.877, 20.833], [2.538, 8.873, 21.031], [0.76, 0.126, 19.264], [9.261, 5.372, 22.42], [6.673, 3.623, 21.323], [5.258, 1.878, 20.84], [2.716, 3.492, 17.795], [6.687, 10.275, 16.578], [2.863, 7.122, 22.845], [10.393, 8.801, 18.726], [2.536, 5.373, 21.033], [3.913, 6.499, 14.169], [8.215, 6.488, 17.03], [6.784, 0.339, 12.521], [1.559, 10.286, 13.782], [8.675, 9.658, 18.28], [9.068, 9.595, 15.711], [1.263, 9.152, 17.236], [0.56, 6.976, 15.74], [2.598, 3.354, 15.592], [4.04, 6.96, 18.565], [6.198, 2.364, 16.732], [6.872, 1.634, 13.528], [2.261, 5.695, 13.921], [9.815, 8.143, 14.72], [8.382, 6.743, 15.513], [8.493, 5.343, 14.808], [3.576, 1.577, 18.042], [1.714, 2.333, 14.671], [5.804, 0.92, 16.081]]}, "structure_after_r2SCAN": {"cell_angstrom": [10.5, 10.5, 28.0], "elements": "O O Si Si O O O O O Si O O O Si Si Si O O Si O Si O O Si O Si O Si O O O O O O O Si Si O Si O Si Si Si O O O Si Si O Si O O O O Si O O Si O O O O O O Si O O O O O Si O Hf O O O O Hf Hf Hf O O O O O Hf O Hf O Hf O O O O Hf Hf O O Hf O O O Hf Hf Hf O O O O Hf O O Hf O O Hf Hf O O O O O O O O Hf O Hf O O O O Hf O O O Hf Hf O Hf O O Hf O Ta Be Be Be O O O O O O O O O Ta O Be O Be Be", "tags": "0101110001010011111010110011101101100000001000010100000110111011010100112212122211112121211122221212111212221122211211221221111211121221222112121111111111111111111", "positions_angstrom": [[4.548, 9.423, 6.193], [9.708, 3.302, 9.366], [1.286, 8.733, 8.802], [0.71, 2.713, 9.527], [3.985, 3.296, 13.036], [3.43, 0.677, 10.248], [8.358, 1.677, 8.364], [8.595, 7.397, 7.657], [8.01, 4.345, 7.469], [3.818, 6.525, 10.144], [7.079, 8.586, 5.704], [1.088, 1.817, 10.816], [4.397, 6.359, 8.58], [4.321, 5.8, 7.084], [5.201, 8.634, 11.772], [8.04, 10.433, 16.612], [8.798, 8.25, 10.158], [0.463, 3.275, 13.838], [10.087, 4.077, 12.713], [0.946, 1.65, 8.346], [9.367, 7.181, 9.102], [2.76, 8.645, 8.115], [5.935, 1.28, 9.598], [4.776, 3.976, 11.791], [8.089, 6.135, 5.478], [7.242, 4.876, 6.124], [6.651, 7.911, 11.557], [4.39, 1.79, 9.644], [2.157, 0.05, 12.405], [6.336, 0.711, 5.222], [4.249, 8.032, 10.57], [2.21, 6.306, 10.344], [6.229, 2.314, 7.261], [4.506, 7.952, 13.096], [4.39, 5.551, 11.419], [0.662, 1.818, 6.735], [0.393, 9.435, 6.128], [3.767, 2.085, 8.195], [6.037, 2.273, 5.663], [2.039, 2.406, 6.159], [8.977, 3.139, 7.932], [6.831, 1.205, 8.262], [1.981, 0.411, 10.897], [0.237, 0.528, 5.829], [6.647, 10.227, 7.641], [4.456, 2.57, 5.522], [3.451, 2.866, 6.778], [8.107, 8.639, 11.594], [1.895, 8.942, 5.686], [0.83, 5.39, 10.146], [9.952, 2.892, 6.65], [6.951, 3.549, 5.152], [3.434, 4.455, 7.06], [9.718, 8.455, 5.534], [8.378, 7.651, 6.07], [4.423, 3.182, 10.45], [1.494, 4.135, 9.303], [3.227, 8.516, 6.541], [8.006, 10.194, 11.916], [0.543, 4.636, 11.582], [5.396, 10.178, 12.064], [3.613, 6.975, 6.213], [6.356, 3.981, 12.178], [8.785, 3.223, 12.354], [6.135, 9.835, 6.143], [9.68, 5.739, 9.825], [0.512, 7.299, 8.979], [8.935, 7.913, 12.828], [0.296, 9.447, 7.741], [5.799, 5.492, 6.518], [7.357, 3.134, 13.14], [1.312, 9.633, 10.123], [1.101, 0.132, 21.045], [4.936, 8.887, 20.566], [0.647, 9.027, 13.963], [-0.267, 0.136, 22.518], [0.893, 7.149, 18.855], [8.938, 1.882, 22.145], [1.1, 7.133, 21.044], [8.938, 8.881, 22.148], [7.593, 3.952, 14.613], [5.013, 5.176, 14.426], [9.009, 6.952, 17.895], [1.468, 0.833, 14.749], [4.981, 7.136, 22.524], [4.373, 3.249, 14.99], [7.793, 0.132, 22.573], [5.098, 5.35, 18.348], [2.213, 1.882, 20.761], [10.163, 5.324, 18.264], [5.784, 0.148, 18.924], [3.384, 7.202, 15.548], [-0.266, 7.135, 22.518], [7.793, 3.633, 22.572], [3.685, 8.881, 22.149], [6.35, 7.133, 21.05], [9.544, 4.603, 16.332], [-0.314, 5.388, 20.56], [2.194, 7.482, 17.081], [7.461, 1.883, 20.761], [0.88, 3.594, 18.952], [8.913, 3.634, 18.5], [7.693, 3.572, 16.834], [1.101, 3.633, 21.044], [5.021, 8.768, 18.488], [7.792, 7.132, 22.574], [4.981, 0.134, 22.522], [7.462, 5.384, 20.76], [4.099, 1.095, 15.385], [5.072, 2.041, 18.508], [7.464, 8.882, 20.762], [4.982, 3.634, 22.524], [3.685, 5.382, 22.15], [9.686, 5.348, 13.706], [6.324, 3.588, 18.843], [3.686, 1.881, 22.15], [2.376, 0.358, 16.47], [4.183, 4.372, 16.757], [-0.314, 8.887, 20.561], [4.935, 5.387, 20.566], [6.181, 7.208, 18.898], [-0.267, 3.634, 22.516], [2.54, 3.633, 22.572], [0.992, 1.919, 17.05], [1.493, 5.312, 17.098], [10.1, 1.901, 18.417], [3.78, 3.725, 19.042], [6.35, 0.132, 21.05], [8.561, 1.507, 16.914], [3.491, 9.284, 17.295], [6.856, 5.387, 17.098], [2.541, 0.132, 22.572], [0.816, 5.044, 15.08], [-0.314, 1.887, 20.559], [2.214, 8.883, 20.758], [0.508, 0.141, 18.998], [8.937, 5.382, 22.146], [6.349, 3.633, 21.05], [4.934, 1.888, 20.566], [2.433, 3.476, 17.595], [6.471, 10.284, 16.272], [2.54, 7.132, 22.571], [10.13, 8.811, 18.454], [2.213, 5.383, 20.759], [3.807, 6.449, 13.92], [7.934, 6.523, 16.803], [6.716, 0.38, 12.411], [1.4, 10.282, 13.611], [8.442, 9.747, 18.028], [8.893, 9.612, 15.48], [0.996, 9.169, 16.975], [0.445, 6.988, 15.56], [2.35, 3.327, 15.388], [3.762, 6.956, 18.309], [5.955, 2.375, 16.429], [6.78, 1.664, 13.407], [2.124, 5.681, 13.693], [9.672, 8.144, 14.536], [8.214, 6.774, 15.304], [8.412, 5.375, 14.635], [3.302, 1.559, 17.811], [1.435, 2.327, 14.512], [5.578, 0.912, 15.772]]}, "run_times": ["melt and quench of 2 cells with the learned potential PET-MAD, 64 runs (163 atoms): 3,108 to 7,064 s each on 4 vCPUs (AMD EPYC).", "r²SCAN relaxation, 128 runs (163 atoms): 104 to 1,560 s each on 16 vCPUs (AMD EPYC, Intel Xeon).", "HSE06 single point, 4 runs (163 atoms): 369 to 661 s each on 16 vCPUs (AMD EPYC, Intel Xeon)."]}